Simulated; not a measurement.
{"formula": "Y3Pt2Zn3", "space_group": "P-62m", "property": "relaxed structure and formation energy", "method": {"name": "r²SCAN", "program": "our DFT code", "known_error": "On alloys and other crystals with few anions or none in our tests, it missed measured formation enthalpies by 0.05 eV per atom and volumes by 1.5% on average. Its competing phases and elements may have used any of our builds. Put on one zero, their energies agreed within 0.13 meV per atom in nine of ten, but about one magnetic run in fifty ended in another state."}, "notes": ["The values with spin–orbit coupling rest on a further run, with no atom moved. All the others leave it out. In our tests on six compounds, our DFT code and VASP differed by 0.01 eV per atom on average in the coupling's effect on the formation energy.", "The hull is built from a list of measured and predicted phases of these elements, in the same method. Most of those were relaxed by a learned potential and then loosely by DFT, which in a few left the potential's cell as it was.", "In our tests the cohesive energies of 22 transition metals missed by 0.4 eV per atom on average, and a compound carries its elements' errors in proportion.", "The states at the Fermi level are averaged over about 0.1 eV.", "The formation energy is relative to hcp Y (ferromagnetic in r²SCAN, unlike the real metal; the moments lower that metal by about 40 meV per Y atom), fcc Pt and hcp Zn.", "Our list of phases has no other structure of this formula, so none was compared."], "structure": {"cell": {"a": 7.15, "c": 3.797}, "sites": [["Y", "3f", 0.4021, 0, 0], ["Pt", "2d", "1/3", "2/3", 0.5], ["Zn", "3g", 0.7706, 0, 0.5]], "relaxed_in": "r²SCAN", "before_relaxation": {"source": "a guess, made by putting other elements into a known structure and scaling its cell", "space_group": "P-62m", "cell": {"a": 7.457, "c": 3.512}, "sites": [["Y", "3f", 0.4189, 0, 0], ["Pt", "2d", "1/3", "2/3", 0.5], ["Zn", "3g", 0.7699, 0, 0.5]]}}, "values": {"formation_energy_eV_per_atom": -0.801, "energy_above_hull_meV_per_atom": 96, "cohesive_energy_eV_per_atom": 4.32, "band_gap_eV": 0.0, "states_at_fermi_level_per_eV_per_atom": 0.61, "unenhanced_sommerfeld_coefficient_mJ_per_K2_per_mol_of_atoms": 1.43, "density_g_per_cm3": 8.43, "volume_Å3_per_atom": 21.01, "magnetic_order": "none", "formation_energy_with_spin_orbit_eV_per_atom": -0.787, "band_gap_with_spin_orbit_eV": 0.0, "states_at_fermi_level_with_spin_orbit_per_eV_per_atom": 0.61, "dimensions_of_bonding": 3, "is_polar": false, "nearest_neighbours_Å": {"Pt–Zn": 2.83, "Y–Pt": 2.89}, "neighbours": {"Y": "4 Pt at 2.89 Å and 6 Zn (4 at 3.14 and 2 at 3.25 Å)", "Pt": "3 Zn at 2.83 Å and 6 Y at 2.89 Å", "Zn": "2 Pt at 2.83 Å, 2 Zn at 2.84 Å and 6 Y (4 at 3.14 and 2 at 3.25 Å)"}, "shortest_distances_of_other_pairs_Å": {"Y–Y": 3.77, "Pt–Pt": 3.8}, "lowest_mixture_of_other_formulas": [{"formula": "YZn2", "space_group": "Imma", "share_of_atoms": 0.375, "formation_energy_eV_per_atom": -0.453, "structure_is_by_analogy": true}, {"formula": "YPtZn", "space_group": "Pnma", "share_of_atoms": 0.375, "formation_energy_eV_per_atom": -1.04, "structure_is_by_analogy": true}, {"formula": "YPt", "space_group": "Pnma", "share_of_atoms": 0.25, "formation_energy_eV_per_atom": -1.351, "structure_is_from": "the Materials Project"}], "energy_above_that_mixture_meV_per_atom": 96}, "notes_on_the_results": {"notes": ["DFT reaches this structure both by itself and after a learned potential has taken the relaxation's first steps. No distortion of lower symmetry was looked for, except any that an order of spins or orbitals brings, so the crystal may be unstable against one.", "Weak moments appear on a coarse mesh of k-points, but the finest leaves only a net 0.22 μB in its cell of 8 atoms, which counts as a trace."]}, "run_times": {"relaxation_and_ground_state": ["The learned potential PET-MAD, first guess at the structure, which DFT may not use (8 atoms): 11 s on 4 vCPUs (AMD EPYC).", "Our DFT code, r²SCAN single point, 14 runs: from 7 s (8 atoms, 225 k-points, light settings) to 47 s (8 atoms, 637 k-points, spin-polarised) on 4 vCPUs (AMD EPYC), summing to 4.9 min.", "Our DFT code, r²SCAN single point, 3 runs (16 atoms, spin-polarised, light settings): from 19 s (180 k-points) to 34 s (162 k-points) on 16 vCPUs (AMD EPYC), summing to 74 s.", "Our DFT code, r²SCAN relaxation (8 atoms, 270 k-points, spin-polarised, 6 steps): 17 s on 16 vCPUs (AMD EPYC).", "Our DFT code, r²SCAN relaxation, 3 runs (8 atoms): from 9 s (112 k-points, 2 steps) to 45 s (128 k-points, spin-polarised, 5 steps) on 4 vCPUs (AMD EPYC), summing to 88 s.", "Our DFT code, r²SCAN single point with band energies (8 atoms, 396 k-points, bands at 128 k-points): 14 s on 4 vCPUs (AMD EPYC).", "Our DFT code, r²SCAN single point with density of states (8 atoms, 128 k-points, 1,024-point k-mesh for the density of states): 17 s on 4 vCPUs (AMD EPYC).", "Our DFT code, r²SCAN+SOC single point with density of states (8 atoms, 128 k-points, 1,024-point k-mesh for the density of states): 13 s on 16 vCPUs (AMD EPYC).", "Together these used 56 vCPU-minutes."]}}